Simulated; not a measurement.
{"formula": "TiMoGe4", "space_group": "C2/m", "property": "orbital make-up of the electronic states", "method": {"name": "r²SCAN, with Löwdin's projections of the states", "program": "our DFT code", "known_error": "In our tests on 61 crystals, our DFT code and VASP agreed within 0.05 eV on a centre and 1 point on a share nine times in ten, but another choice of orbitals often changes a share by 10 to 60% of itself, and typically moves a centre by 0.1 eV, or by 0.3 for an early metal's d and 0.7 for a metal's p."}, "notes": ["Our DFT code projects the states on free atoms' orbitals, made orthogonal by Löwdin's method, and our own script averages over energy, so counts and shares are approximate.", "A shell's centre is the mean energy of the middle 80% of its filled states, over all its element's atoms, and its marks are the means around their 10% and 90% points. Its count includes its share of the bonds, so a formally empty shell has one too.", "Energies are from the Fermi level, and states are counted down to −17 eV. A shell may have gaps between its marks, so its centre is a mean and needn't be a level. Weight in a distant band can pull a mark far out, and the centre too.", "Densities of states are of both spins, and are converged to about 5%, except beside narrow peaks and in dips. Those at the Fermi level are averaged over about 0.1 eV, so beside a steep edge they take in its tail.", "The rest of the states lies in shells that aren't named, such as most elements' outer s, or in no orbital, as between the atoms. Most metals' empty p shells aren't projected on, so their neighbours' counts and shares take in part of that weight."], "structure": {"cell": {"a": 8.996, "b": 3.308, "c": 6.719, "beta": 111.81}, "sites": [["Ti", "2a", 0, 0, 0], ["Mo", "2c", 0, 0, 0.5], ["Ge", "4i", 0.3377, 0, 0.6661], ["Ge", "4i", 0.3383, 0, 0.1745]], "relaxed_in": "r²SCAN", "starting_structure": "a calculated one from the Alexandria database"}, "values": {"filled_shells": {"Ti 3d": {"electrons_per_atom": 3.0, "centre_eV": -1.51, "lower_mark_eV": -5.9, "upper_mark_eV": -0.3}, "Mo 4d": {"electrons_per_atom": 5.5, "centre_eV": -2.27, "lower_mark_eV": -6.6, "upper_mark_eV": -0.7}, "Ge 4s": {"electrons_per_atom": 1.4, "centre_eV": -8.32, "lower_mark_eV": -11.8, "upper_mark_eV": -2.6}, "Ge 4p": {"electrons_per_atom": 2.6, "centre_eV": -3.72, "lower_mark_eV": -9.3, "upper_mark_eV": -1.0}}, "states_at_the_fermi_level_per_eV_per_atom": 0.33, "mean_states_per_eV_per_atom_in_ranges_from_the_fermi_level": {"−1.5 to 0 eV": 0.72, "−0.3 to 0 eV": 0.35, "0 to 0.3 eV": 0.32, "0 to 1.5 eV": 0.35}, "shares_at_the_fermi_level_percent": {"Ti 3d": 45, "Ge 4p": 26, "Mo 4d": 22, "Ge 4s": 5, "the rest": 2}, "states_at_the_fermi_level_per_eV_per_atom_of_its_element": {"Ti 3d": 0.89, "Mo 4d": 0.44, "Ge 4s": 0.022, "Ge 4p": 0.13}}, "ground_state": {"method": "r²SCAN", "program": "our DFT code", "energy_above_hull_meV_per_atom": 112, "magnetic_order": "none"}, "notes_on_the_results": {"notes": ["Within 1.5 eV of the Fermi level the density of states, per eV and atom and averaged over about 0.1 eV, is highest (1.08) at −1.35 eV. It stays above half of that from −2.38 to −0.58 eV, which reaches beyond those 1.5 eV. Within 1.5 eV of the Fermi level it is lowest (0.32) at +1.25 eV."]}, "run_times": {"this_property": ["Our DFT code, r²SCAN single point with density of states (6 atoms, 864 k-points, 4,851-point k-mesh for the density of states): 28 s on 16 vCPUs (AMD EPYC)."]}}